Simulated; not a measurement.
{"formula": "NiCu8Zn3", "space_group": "Pm", "property": "Bader charges", "method": {"name": "r²SCAN, with Bader's analysis of the density", "program": "our DFT code", "known_error": "In our tests on over 100 crystals, our DFT code's and VASP's mean charges of an element differed by 0.01 e in the median, and by about 0.3 e at most, in perchlorates, where our DFT code's match a calculation with all the electrons."}, "notes": ["Sites are numbered by element in the order of the structure's list, and are given only where an element's atoms differ by 0.05 e or more.", "A Bader charge is not an oxidation state: in a salt it's usually smaller, and in an alloy it also counts how the atoms share the space.", "Our own script averages the atoms' charges, and gives any maximum of the density on a bond between two like atoms of a non-metal or metalloid to those atoms.", "Electrons between the atoms, as in an electride, count as an atom's unless the density has a maximum there."], "structure": {"cell": {"a": 7.136, "b": 2.584, "c": 7.693, "beta": 90.07}, "sites": [["Ni", "1a", 0, 0, 0], ["Cu", "1a", 0.0015, 0, 0.3377], ["Cu", "1a", 0.5001, 0, 0.0025], ["Cu", "1a", 0.5006, 0, 0.672], ["Cu", "1a", 0.9942, 0, 0.669], ["Cu", "1b", 0.243, 0.5, 0.1682], ["Cu", "1b", 0.2439, 0.5, 0.5059], ["Cu", "1b", 0.7495, 0.5, 0.503], ["Cu", "1b", 0.7511, 0.5, 0.8347], ["Zn", "1a", 0.4917, 0, 0.3391], ["Zn", "1b", 0.2434, 0.5, 0.8384], ["Zn", "1b", 0.7617, 0.5, 0.1629]], "relaxed_in": "r²SCAN", "starting_structure": "a calculated one from the Alexandria database"}, "values": {"mean_charges_e": {"Ni": -0.18, "Cu": -0.04, "Zn": 0.18}, "charges_of_unlike_sites_e": {"Cu1": -0.03, "Cu2": -0.08, "Cu3": -0.05, "Cu4": -0.03, "Cu5": -0.04, "Cu6": -0.06, "Cu7": -0.06, "Cu8": -0.01, "Zn1": 0.16, "Zn2": 0.21, "Zn3": 0.17}, "mean_basin_volumes_Å3": {"Ni": 11.8, "Cu": 11.8, "Zn": 11.9}}, "ground_state": {"method": "r²SCAN", "program": "our DFT code", "energy_above_hull_meV_per_atom": 33, "magnetic_order": "none"}, "run_times": {"this_property": ["Our DFT code, r²SCAN single point with Bader charges (12 atoms, 650 k-points): 55 s on 16 vCPUs (AMD EPYC)."]}}